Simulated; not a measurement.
{"formula": "Bi2Cu2O2SeS", "space_group": "P4mm", "property": "vacancy", "of": {"defect": "Cu vacancy", "charge": 0}, "method": {"name": "r²SCAN supercell, relaxed in a fixed cell", "program": "dft", "known_error": "In 25 pure metals the vacancy's energy was 0.3 eV from the measured one on average and up to 1.1 eV off, and five vacancies other than O's in compounds with a gap were 0.2 to 1.1 eV too low; no alloy or metallic compound was checked, and of magnetic compounds only two oxides, whose O vacancies were 0.3 and 0.9 eV too high."}, "notes": ["It is in a supercell of 64 atoms that repeats every 11.0 Å.", "In the compound the chemical potential of Cu is at most its element's, and wherever it is lower, the vacancy costs less by as much.", "This functional tends to spread holes that may really be localised, with a distortion and a deep level, and no starting structure was made to localise a single one.", "Only the neutral defect was calculated, though in a crystal with a gap a charged one may cost less.", "The values leave out spin–orbit coupling.", "The remaining notes are on the crystal's structure and ground state.", "The ground state's two gaps alone don't show whether spin–orbit coupling has inverted the bands.", "r²SCAN puts Cu's and Ag's filled d levels too high, so such a compound's gap is typically 0.6 to 1.1 eV too narrow, and can close.", "With spin–orbit coupling a gap in r²SCAN is usually too narrow, unless the bands are inverted, so it needn't be nearer the real one than the gap without."], "caution": "Some of these results are doubtful; see the notes after them.", "structure": {"cell": {"a": 3.891, "c": 8.831}, "sites": [["Bi", "1a", 0, 0, 0], ["Bi", "1b", 0.5, 0.5, 0.2859], ["Cu", "2c", 0.5, 0, 0.6604], ["O", "2c", 0.5, 0, 0.1394], ["Se", "1a", 0, 0, 0.4735], ["S", "1b", 0.5, 0.5, 0.8097]], "relaxed_in": "r²SCAN", "starting_structure": "a calculated one from the Open Quantum Materials Database"}, "values": {"formation_energy_with_its_atom_put_in_its_element_eV": 0.17, "the_same_with_no_atom_moved_eV": 0.28, "element_as": "fcc Cu (space group Fm-3m)", "change_of_net_moment_muB": null}, "ground_state": {"method": "r²SCAN", "program": "dft", "energy_above_hull_meV_per_atom": 0, "magnetic_order": "none"}, "notes_on_the_results": {"notes": ["Relaxing moves the nearest atoms: 2 S by 0.06 Å outwards; 2 Se by under 0.01 Å; 4 Cu by 0.08 Å inwards.", "It has no moment in this cell, where both spins share an odd number of electrons equally, though a lone vacancy would have at least one unpaired. The crystal's gap in r²SCAN is 0.69 eV, and the vacancy leaves 1.0 holes in the valence band or near it. Electrons or holes crowd the band of so small a cell, and an estimate of that, 0.08 eV, has been taken off the energy.", "A learned potential (PET-OMat) gave DFT its first guess, and found no other low minimum by pushing the atoms around this vacancy."]}, "run_times": {"this_property": ["The learned potential PET-OMat, relaxations of a supercell with a vacancy (63 atoms, 1 defect position): 48 s on 16 vCPUs (AMD EPYC).", "r²SCAN relaxation in a fixed cell, 2 runs (2×2×2 k-mesh, 5 steps): 26 s (63 atoms) and 26 s (64 atoms) on 16 vCPUs (AMD EPYC).", "r²SCAN single point, 3 runs (63 atoms): from 31 s (2×2×2 k-mesh, spin-polarised) to 86 s (75 k-points) on 16 vCPUs (AMD EPYC), summing to 2.6 min.", "r²SCAN single point, 2 runs: 18 s (8 atoms, 600 k-points) and 49 s (63 atoms, 2×2×2 k-mesh) on 4 vCPUs.", "r²SCAN single point (8 atoms, 64 k-points): 8 s on 4 vCPUs (AMD EPYC).", "Together these used 73 vCPU-minutes.", "Its runs, timed or not, include those on the perfect crystal, but not any shared ones behind its element's energy."]}}